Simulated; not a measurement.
{"formula": "Sc2Hf2Zr3", "space_group": "C2/m", "property": "plasma frequency and Fermi velocity", "method": {"name": "r²SCAN", "program": "The DFT code and BoltzTraP2 26.3.1", "known_error": "In our tests on 28 metals, its plasma frequencies missed the measured ones by 13% in the median and were mostly too high, most of all in the magnets Fe and FeSn, at 1.7 and 2.6 times the measured."}, "notes": ["BoltzTraP2 interpolated the bands from 947 irreducible k-points. The sums over the Fermi surface are at 300 K, without spin–orbit coupling. The plasma frequency is Drude's, unscreened. All electrons are taken to have one mean free path λ, which isn't calculated. Correlations that make electrons heavier are left out."], "structure": {"cell": {"a": 14.949, "b": 3.176, "c": 7.804, "beta": 119.14}, "sites": [["Sc", "4i", 0.0719, 0, 0.4312], ["Hf", "4i", 0.3541, 0, 0.1497], ["Zr", "2a", 0, 0, 0], ["Zr", "4i", 0.2942, 0, 0.7188]], "relaxed_in": "r²SCAN", "starting_structure": "a calculated one from the Alexandria database"}, "values": {"plasma_frequency_eV": 3.08, "rms_fermi_velocity_1e5_m_per_s": 3.12, "resistivity_times_mean_free_path_1e-16_ohm_m2": 16.9, "lowest_plasma_frequency_eV": 2.43, "highest_plasma_frequency_eV": 3.64, "resistivity_times_mean_free_path_along_best_axis_1e-16_ohm_m2": 12.2, "resistivity_times_mean_free_path_along_worst_axis_1e-16_ohm_m2": 27.3}, "ground_state": {"method": "r²SCAN", "program": "dft", "energy_above_hull_meV_per_atom": 72, "magnetic_order": "none"}, "notes_on_the_results": {"notes": ["The plasma frequency is 3.64 eV along b, 3.07 at 2° from the normal to the bc plane and 2.43 at 2° from c, with a root mean square of 3.08. On their own k-mesh, these sums have 0.87 states per eV and atom at the Fermi level.", "The resistivity times λ is 12.2 × 10⁻¹⁶ Ω m² along b, 16.8 at 4° from the normal to the bc plane and 27.3 at 4° from c, with a harmonic mean of 16.9."]}, "run_times": {"this_property": ["r²SCAN single point with band energies, 5 runs (7 atoms, 288 k-points): from 11 s (bands at 128 k-points) to 23 s (bands at 947 k-points) on 16 vCPUs (AMD EPYC), summing to 74 s.", "BoltzTraP2, band interpolation and Boltzmann transport, 3 runs (7 atoms, 8 bands): from 3 s (128 irreducible k-points) to 5 s (947 irreducible k-points) on 4 vCPUs (AMD EPYC), summing to 12 s.", "Together these used 21 vCPU-minutes."]}}